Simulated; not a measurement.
{"formula": "ScF3", "space_group": "Pm-3m", "property": "relaxed structure and ground state", "method": {"name": "vdW-DF3-opt2", "program": "VASP 6.6.1", "in_general": "The crystal is relaxed with density functional theory in VASP, a plane-wave PAW code, using vdW-DF3-opt2, a nonlocal van der Waals functional, with spin. DFT starts from a learned potential's guess (PET-MAD or PET-OMat) where that lies near the starting structure, and from the starting structure too where the guess goes far. A few collinear magnetic orders are tried wherever a moment survives, and the relaxation keeps the starting symmetry unless such an order lowers it. All this is at 0 K, for perfectly ordered crystals, without zero-point energy, spin–orbit coupling or a Hubbard U. VASP gives the energies, forces and stresses, and our own optimiser moves the atoms and the cell, with the stress corrected for the finite cutoff."}, "structure": {"cell": {"a": 4.036}, "sites": [["Sc", "1a", 0, 0, 0], ["F", "3d", 0.5, 0, 0]], "relaxed_in": "vdW-DF3-opt2", "starting_structure": "a measured one from the Crystallography Open Database", "before_relaxation": {"space_group": "Pm-3m", "cell": {"a": 4.012}, "sites": [["Sc", "1a", 0, 0, 0], ["F", "3d", 0.5, 0, 0]]}}, "values": {"volume_Å3_per_atom": 16.43, "density_g_per_cm3": 2.58, "formation_energy_eV_per_atom": -4.095, "band_gap_eV": 6.23, "least_direct_gap_eV": 6.76, "magnetic_order": "none"}, "measured": ["Measured at 300 K: a = 4.012 Å (Hu et al., Journal of the American Chemical Society, 2014; COD 4127282). The relaxed volume is 1.8% larger."], "notes_on_the_results": {"notes": ["Relaxed ScF₃: space group Pm-3m, 4 atoms in the primitive cell, 16.43 Å³ per atom, 2.58 g/cm³", "Neighbours: Sc has 6 F at 2.02 Å [ScF₆ octahedron]. F has 2 Sc at 2.02 Å (180° apart).", "Formation energy: −4.095 eV per atom, from hcp Sc (space group P6_3/mmc) and F₂ molecules.", "Magnetism: no moments survive from a start with parallel spins.", "Band gap (vdW-DF3-opt2): 6.23 eV, indirect, from R to Γ. The least direct gap is 6.76 eV, at Γ."]}, "run_times": {"this_calculation": ["VASP, vdW-DF3-opt2 single point, 2 runs (4 atoms): 14 s (500 k-points) and 15 s (5×5×5 k-mesh, spin-polarised, light settings) on 16 vCPUs.", "The learned potential PET-OMat, finite-difference Hessian to precondition DFT's relaxation (4 atoms): 12 s on 4 vCPUs (Intel Xeon).", "VASP, vdW-DF3-opt2 relaxation (4 atoms, 5×5×5 k-mesh, 3 steps): 35 s on 16 vCPUs (AMD EPYC).", "VASP, vdW-DF3-opt2 single point with band energies (4 atoms, 128 k-points, bands at 49 k-points): 18 s on 16 vCPUs (AMD EPYC).", "Together these used 23 vCPU-minutes."]}}